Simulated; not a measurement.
{"material": "amorphous SiO₂/largely crystalline HfO₂ with an oxide layer of 75% Sn and 25% Nb", "family": "dipole layers between amorphous silica and largely crystalline hafnia", "design": {"dopant": "Sn", "codopant": "Nb", "share": 25}, "added_cations_1e14_per_cm2": {"Nb": 1.81, "Sn": 5.44}, "method": "Learned potentials made this structure. NEP89 quenched the two films, and PET-MAD relaxed them, and then, with every mass set to 25 u, melted the middle of the stack at 5000 K, held it at 3200 K for 4.5 ps, cooled it to 1400 K in 9 ps and then to 100 K, and relaxed it. r²SCAN at 500 eV (PAW, Γ point, dipole correction) then relaxed it for up to 12 steps, towards 0.12 eV/Å. Atoms tagged 0 stayed where the potentials put them, and those tagged 2 moved as one body. The undoped stacks' and crystalline oxides' values were calculated beforehand in the DFT code, with the same PAW files. A threshold shift is the vacuum step of a blank, which is the same stack with a layer of HfO₂, less this stack's.", "check_against_measurements": "This method missed its check: for six elements, differences between mean shifts were 0.32 V off, where 0.25 was allowed and predicting no change gives 0.44. That supports a large change's direction, and not its size. The other quantities are unchecked. No measured shift was compared for Nb. No measured shift was compared for Sn.", "limits": "There is no silicon channel, gate metal or fixed charge, and the layer was put at the interface by hand. The potentials have no explicit long-range electrostatics. PET-MAD's energies favour large dipoles more than r²SCAN's do, so it probably exaggerates differences between layers. The slab's free faces can set its gap. The melt's height is fixed by an assumed volume for each oxide, which the added thickness mostly repeats.", "note": "This is one small glass. Its step scatters from glass to glass by 0.6 to 1.2 V, depending on the layer, so only the mean of many is a prediction. A state's shares are as the DFT code divides it among the atoms, and another division would give other shares.", "zero_of_the_shifts": "The blank only adds HfO₂ to HfO₂, which should shift nothing, yet its vacuum step lies 0.26 ± 0.05 V from that of the stack with no layer, for an unknown cause. So the zero of these shifts is unsure by about that much, and those from the blank were mostly more negative than the measured ones. This layer's mean shift is negative from the blank and positive from the stack with no layer, so the calculation doesn't show which way it moves a threshold.", "threshold_shift_of_all_cells_V": {"mean": -0.129, "standard_error": 0.076, "cells": 112, "mean_from_the_stack_with_no_layer": 0.129}, "r2SCAN": {"vacuum_step_hafnia_less_silica_eV": -1.331, "slab_gap_eV": 1.611, "highest_filled_state_shares": {"Si": 0.02, "O": 0.95, "Hf": 0.01, "Nb": 0.02, "Sn": 0.0}, "lowest_empty_state_shares": {"Si": 0.02, "O": 0.54, "Hf": 0.02, "Nb": 0.0, "Sn": 0.42}, "threshold_shift_V": -0.534, "largest_force_left_eV_per_angstrom": 1.406, "dopants": {"Nb": {"effective_coordination_number": 4.46, "oxygen_bond_angstrom": 1.884, "share_of_its_oxygens_on_Si": 0.67, "share_of_its_oxygens_on_Hf": 0.11}, "Sn": {"effective_coordination_number": 4.72, "oxygen_bond_angstrom": 2.023, "share_of_its_oxygens_on_Si": 0.32, "share_of_its_oxygens_on_Hf": 0.5}}, "Si_O_Si_bridges": 38, "oxygens_on_one_Si": 20, "O_O_bonds": 0}, "structure_from_the_learned_potentials": {"cell_angstrom": [10.5, 10.5, 30.0], "elements": "Si O O O O Si O Si O O O O O O O O Si O O O O Si Si O Si Si Si Si O O O O O O O O O Si O O O Si Si O O O Si O Si Si Si Si O O Si O O O O O O O Si Si O O Si Si O Si O O O O O O O Hf O O O O O O Hf Hf Hf Hf Hf Hf Hf O O Hf Hf Hf Hf Hf Hf Hf Hf Hf Hf O O O O O Hf O O O Hf O O Hf O O O O O O O O O O O O O Hf O O Hf O O O O O Hf O O O O O Nb Sn O O O O O O O O O Sn O Sn Nb O Sn O Sn O Sn O O O O", "tags": "0000011001100101111111111000100010000001101111100111010010010100111111102211121211121211122221211111122122122111212211122212221222112222111221121111111111111111111111111", "positions_angstrom": [[9.438, 1.567, 7.556], [3.667, 6.087, 7.715], [10.252, 8.343, 5.935], [7.912, 2.169, 7.708], [0.241, 3.894, 8.837], [0.958, 7.048, 11.524], [3.174, 1.983, 12.786], [0.986, 3.529, 7.463], [6.335, 0.138, 7.47], [7.667, 3.529, 13.092], [8.289, 9.078, 12.646], [3.45, 8.221, 9.238], [4.907, 9.695, 5.578], [0.81, 1.878, 11.21], [9.073, 8.654, 8.434], [3.761, 0.989, 18.749], [10.093, 9.021, 16.399], [8.547, 1.202, 12.502], [0.95, 5.579, 10.779], [7.096, 10.423, 10.668], [2.434, 7.549, 11.736], [6.385, 6.766, 10.828], [4.047, 0.654, 12.332], [0.087, 7.057, 12.901], [10.206, 4.985, 9.922], [6.342, 1.71, 7.825], [2.511, 9.424, 8.648], [1.383, 8.343, 6.138], [10.174, 8.691, 14.804], [2.467, 2.821, 7.586], [5.47, 8.047, 7.518], [5.261, 2.635, 7.009], [9.12, 2.353, 17.076], [9.355, 0.16, 6.775], [1.267, 4.969, 6.789], [10.402, 2.577, 6.7], [9.43, 6.233, 9.175], [3.481, 10.419, 5.99], [10.253, 1.352, 8.95], [1.69, 10.276, 9.748], [5.494, 6.46, 9.515], [2.72, 5.62, 6.468], [5.781, 0.881, 10.681], [9.204, 4.34, 11.057], [0.948, 0.202, 13.674], [6.757, 5.239, 11.255], [0.242, 6.215, 17.17], [7.583, 8.795, 6.19], [6.082, 9.27, 6.655], [8.374, 10.365, 11.658], [6.204, 8.107, 15.785], [9.179, 7.702, 9.706], [2.229, 6.995, 5.705], [9.729, 10.263, 10.823], [9.071, 9.065, 6.846], [2.196, 9.582, 5.42], [7.328, 3.428, 19.032], [1.453, 8.596, 7.744], [3.56, 4.339, 5.802], [7.749, 7.622, 10.47], [3.37, 10.364, 7.63], [0.013, 7.984, 10.565], [4.518, 7.212, 8.527], [3.714, 2.834, 6.489], [8.981, 10.041, 16.831], [7.386, 1.552, 14.85], [8.303, 2.197, 13.732], [8.021, 4.756, 12.115], [5.943, 1.866, 9.408], [0.42, 0.666, 10.222], [2.365, 7.915, 14.471], [3.457, 1.497, 5.559], [0.357, 9.871, 22.554], [3.861, 2.097, 22.762], [2.095, 3.527, 20.905], [2.308, 8.74, 20.84], [7.424, 8.726, 18.995], [7.36, 0.625, 24.142], [7.674, 7.812, 15.121], [7.356, 9.87, 22.555], [5.651, 5.959, 20.687], [3.577, 9.851, 13.131], [3.879, 3.49, 18.991], [5.608, 7.032, 24.573], [3.933, 7.449, 13.104], [3.859, 0.623, 24.141], [9.178, 2.201, 19.233], [7.387, 10.111, 20.424], [2.318, 7.54, 19.015], [2.108, 8.462, 23.038], [9.109, 3.215, 23.058], [9.107, 4.589, 24.527], [2.11, 1.775, 24.578], [9.056, 7.456, 19.336], [5.608, 8.462, 23.038], [0.396, 10.117, 20.425], [5.608, 2.329, 19.187], [7.375, 4.861, 20.472], [5.768, 7.369, 19.103], [3.84, 4.907, 20.429], [3.862, 10.135, 20.443], [7.358, 5.881, 24.152], [3.858, 5.882, 24.152], [5.556, 8.73, 20.843], [9.108, 7.03, 24.573], [5.607, 9.836, 24.505], [9.072, 8.748, 20.95], [2.106, 4.589, 24.527], [5.609, 3.213, 23.059], [0.348, 0.961, 18.928], [10.385, 5.063, 16.13], [2.162, 0.786, 20.636], [0.358, 5.881, 24.151], [9.849, 2.514, 14.268], [3.856, 4.621, 22.573], [0.359, 0.625, 24.141], [7.517, 0.924, 18.768], [8.297, 6.0, 13.117], [1.116, 9.553, 16.578], [0.357, 4.623, 22.572], [5.608, 4.59, 24.526], [7.359, 4.623, 22.572], [3.969, 6.374, 18.97], [0.358, 2.1, 22.762], [9.111, 9.834, 24.506], [2.107, 7.031, 24.571], [3.327, 0.148, 15.645], [3.858, 7.345, 22.756], [0.357, 7.344, 22.754], [9.108, 8.46, 23.038], [9.116, 3.471, 20.92], [9.106, 0.735, 20.708], [2.11, 3.214, 23.058], [9.109, 1.774, 24.58], [7.358, 7.344, 22.755], [7.36, 2.099, 22.764], [1.885, 2.482, 17.027], [5.626, 0.784, 20.52], [0.32, 4.833, 20.462], [5.611, 1.774, 24.58], [2.109, 9.836, 24.506], [1.977, 6.046, 20.382], [9.131, 6.044, 20.849], [3.854, 9.87, 22.553], [8.946, 7.693, 13.683], [2.048, 2.246, 19.041], [9.718, 7.539, 17.056], [3.758, 5.498, 13.373], [6.207, 9.727, 16.346], [10.3, 5.876, 18.702], [0.404, 8.533, 19.161], [5.695, 1.66, 17.16], [5.843, 7.294, 17.106], [4.255, 0.256, 10.698], [5.585, 3.486, 20.95], [7.584, 0.917, 16.69], [5.53, 7.566, 11.893], [4.496, 10.49, 17.148], [1.998, 9.618, 14.795], [0.348, 3.463, 18.993], [3.791, 3.781, 14.364], [5.599, 1.336, 12.27], [1.145, 2.068, 13.11], [3.979, 8.978, 18.611], [0.271, 3.119, 16.108], [1.748, 6.743, 17.269], [7.454, 6.208, 18.948], [1.658, 3.418, 14.471], [5.085, 7.966, 14.682]]}, "structure_after_r2SCAN": {"cell_angstrom": [10.5, 10.5, 30.0], "elements": "Si O O O O Si O Si O O O O O O O O Si O O O O Si Si O Si Si Si Si O O O O O O O O O Si O O O Si Si O O O Si O Si Si Si Si O O Si O O O O O O O Si Si O O Si Si O Si O O O O O O O Hf O O O O O O Hf Hf Hf Hf Hf Hf Hf O O Hf Hf Hf Hf Hf Hf Hf Hf Hf Hf O O O O O Hf O O O Hf O O Hf O O O O O O O O O O O O O Hf O O Hf O O O O O Hf O O O O O Nb Sn O O O O O O O O O Sn O Sn Nb O Sn O Sn O Sn O O O O", "tags": "0000011001100101111111111000100010000001101111100111010010010100111111102211121211121211122221211111122122122111212211122212221222112222111221121111111111111111111111111", "positions_angstrom": [[9.438, 1.567, 7.556], [3.667, 6.087, 7.715], [10.252, 8.343, 5.935], [7.912, 2.169, 7.708], [0.241, 3.894, 8.837], [1.044, 7.075, 11.479], [3.094, 1.944, 12.757], [0.986, 3.529, 7.463], [6.335, 0.138, 7.47], [7.741, 3.379, 12.989], [8.38, 8.976, 12.756], [3.45, 8.221, 9.238], [4.907, 9.695, 5.578], [0.816, 1.835, 11.312], [9.073, 8.654, 8.434], [3.835, 0.961, 18.944], [10.05, 8.916, 16.488], [8.841, 1.042, 12.899], [1.047, 5.608, 10.721], [7.197, 10.579, 10.937], [2.538, 7.515, 11.831], [6.473, 6.809, 10.824], [4.146, 0.67, 12.335], [0.077, 7.079, 12.778], [10.261, 5.014, 9.913], [6.342, 1.71, 7.825], [2.511, 9.424, 8.648], [1.383, 8.343, 6.138], [10.339, 8.383, 14.957], [2.467, 2.821, 7.586], [5.47, 8.047, 7.518], [5.261, 2.635, 7.009], [9.137, 2.31, 17.282], [9.355, 0.16, 6.775], [1.267, 4.969, 6.789], [10.402, 2.577, 6.7], [9.43, 6.233, 9.175], [3.481, 10.419, 5.99], [10.253, 1.352, 8.95], [1.728, 10.314, 9.764], [5.511, 6.506, 9.558], [2.72, 5.62, 6.468], [5.879, 0.993, 10.758], [9.319, 4.375, 11.109], [1.052, 0.067, 13.827], [6.883, 5.302, 11.3], [0.401, 6.274, 17.387], [7.583, 8.795, 6.19], [6.082, 9.27, 6.655], [8.495, 10.324, 11.874], [6.283, 8.062, 15.934], [9.255, 7.718, 9.701], [2.229, 6.995, 5.705], [9.772, 10.271, 10.913], [9.071, 9.065, 6.846], [2.196, 9.582, 5.42], [7.449, 3.367, 19.258], [1.453, 8.596, 7.744], [3.56, 4.339, 5.802], [7.834, 7.676, 10.498], [3.37, 10.364, 7.63], [0.164, 8.013, 10.453], [4.518, 7.212, 8.527], [3.714, 2.834, 6.489], [8.949, 10.03, 16.573], [7.325, 1.706, 15.054], [8.313, 2.205, 13.939], [8.116, 4.723, 12.165], [5.995, 1.886, 9.429], [0.426, 0.666, 10.223], [2.556, 7.885, 14.598], [3.457, 1.497, 5.559], [0.504, 9.849, 22.766], [4.009, 2.075, 22.974], [2.173, 3.47, 21.054], [2.461, 8.693, 21.039], [7.575, 8.688, 19.171], [7.507, 0.602, 24.355], [7.756, 7.742, 15.237], [7.503, 9.848, 22.768], [5.793, 5.931, 20.868], [3.78, 9.867, 13.168], [3.988, 3.47, 19.195], [5.755, 7.009, 24.786], [4.09, 7.832, 13.11], [4.007, 0.601, 24.354], [9.267, 2.133, 19.481], [7.499, 10.046, 20.638], [2.435, 7.498, 19.29], [2.255, 8.44, 23.251], [9.256, 3.193, 23.27], [9.254, 4.567, 24.74], [2.257, 1.752, 24.79], [9.192, 7.419, 19.587], [5.756, 8.439, 23.25], [0.522, 10.092, 20.659], [5.702, 2.324, 19.413], [7.506, 4.825, 20.692], [5.92, 7.322, 19.278], [3.988, 4.893, 20.651], [3.988, 10.11, 20.683], [7.505, 5.859, 24.365], [4.005, 5.86, 24.365], [5.711, 8.706, 21.022], [9.255, 7.008, 24.786], [5.754, 9.814, 24.718], [9.2, 8.72, 21.156], [2.253, 4.567, 24.739], [5.757, 3.191, 23.271], [0.481, 0.951, 19.146], [10.595, 5.101, 16.316], [2.293, 0.739, 20.865], [0.505, 5.858, 24.364], [9.841, 2.573, 14.552], [4.004, 4.599, 22.786], [0.506, 0.602, 24.354], [7.681, 0.836, 18.912], [8.428, 5.819, 13.31], [1.041, 9.541, 16.743], [0.504, 4.6, 22.784], [5.755, 4.567, 24.739], [7.506, 4.601, 22.784], [4.092, 6.356, 19.186], [0.506, 2.078, 22.975], [9.258, 9.812, 24.719], [2.254, 7.008, 24.784], [3.433, -0.059, 15.827], [4.006, 7.323, 22.969], [0.505, 7.322, 22.967], [9.256, 8.438, 23.251], [9.3, 3.426, 21.097], [9.214, 0.699, 20.922], [2.258, 3.191, 23.271], [9.257, 1.751, 24.792], [7.505, 7.322, 22.968], [7.508, 2.077, 22.976], [2.036, 2.395, 17.135], [5.754, 0.752, 20.679], [0.452, 4.777, 20.656], [5.758, 1.752, 24.793], [2.257, 9.814, 24.719], [2.114, 5.996, 20.618], [9.284, 5.993, 21.054], [4.001, 9.848, 22.766], [9.007, 7.568, 13.81], [2.169, 2.22, 19.289], [9.748, 7.512, 17.281], [3.933, 5.467, 12.958], [6.234, 9.696, 16.43], [10.516, 5.896, 18.91], [0.531, 8.521, 19.381], [5.752, 1.601, 17.363], [5.931, 7.283, 17.262], [4.394, 0.251, 10.752], [5.706, 3.457, 21.145], [7.6, 0.915, 16.867], [5.656, 7.63, 11.917], [4.578, 10.427, 17.393], [2.003, 9.508, 15.106], [0.443, 3.454, 19.015], [3.328, 3.768, 13.424], [5.574, 1.554, 12.314], [0.741, 1.872, 13.267], [4.11, 8.958, 18.81], [0.313, 3.163, 16.655], [1.87, 6.882, 17.419], [7.606, 6.162, 19.152], [1.65, 3.379, 14.365], [5.245, 7.874, 14.729]]}, "run_times": ["melt and quench of 2 cells with the learned potential PET-MAD, 64 runs (169 atoms): 3,264 to 5,570 s each on 4 vCPUs (AMD EPYC, Intel Xeon).", "r²SCAN relaxation, 126 runs (169 atoms): 157 to 1,310 s each on 16 vCPUs (AMD EPYC, Intel Xeon).", "HSE06 single point, 3 runs (169 atoms): 434 to 859 s each on 16 vCPUs (AMD EPYC, Intel Xeon)."]}